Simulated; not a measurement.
{"formula": "CdMoTeO6", "space_group": "P-42_1m", "property": "band gap", "method": {"name": "HSE06, without phonons or spin–orbit coupling, but for the values that name the coupling", "program": "dft"}, "notes": ["HSE06's band edges were sought on its k-mesh, at points where the ground state's bands lie at or near their edges, and where its own levels pointed to a narrower gap. So a place that symmetry doesn't fix is usually taken from those bands, and is only rough.", "The change that spin–orbit coupling makes to the gap is from HSE06 made self-consistent with it.", "Coordinates of k are in the reciprocal axes of the conventional cell."], "structure": {"cell": {"a": 5.261, "c": 8.991}, "sites": [["Cd", "2a", 0, 0, 0], ["Mo", "2c", 0, 0.5, 0.3155], ["Te", "2c", 0, 0.5, 0.7383], ["O", "4e", 0.1821, 0.6821, 0.4321], ["O", "4e", 0.2823, 0.7823, 0.7869], ["O", "4e", 0.306, 0.806, 0.1258]], "relaxed_in": "r²SCAN+rVV10", "starting_structure": "a measured one from the Crystallography Open Database"}, "values": {"band_gap_eV": 4.32, "gap_type": "indirect", "valence_top_at": "A", "conduction_bottom_at": "near k = (0.46, 0, 0.5)", "least_direct_gap_eV": 4.41, "least_direct_gap_at": "near k = (0.46, 0, 0.5)", "band_gap_with_spin_orbit_eV": 4.28, "least_direct_gap_with_spin_orbit_eV": 4.37}, "measured": ["Measured: band gap 3.59 eV (tetragonal)."], "ground_state": {"method": "r²SCAN+rVV10", "program": "dft", "energy_above_hull_meV_per_atom": 9, "band_gap_eV": 3.46, "band_gap_with_spin_orbit_eV": 3.43, "magnetic_order": "none"}, "notes_on_the_results": {"on_the_method": {"known_error": "In our tests on 35 oxides of early transition metals to which it gave over 4 eV, HSE06's gap was always wider than the measured one, mostly an edge of absorption, by 1.0 eV on average."}}, "run_times": {"this_property": ["HSE06 single point with band energies, 2 runs (18 atoms): 21 s (18 k-points, bands at 2 k-points) and 45 s (32 k-points, bands at 3 k-points) on 16 vCPUs.", "HSE06+SOC single point with band energies (18 atoms, 18 k-points, bands at 2 k-points): 84 s on 32 vCPUs (AMD EPYC).", "Together these used 62 vCPU-minutes."]}}